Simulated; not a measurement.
{"series": "A molecule breaks one of a surface atom's bonds (the etchant: HCl; the proton's relay: none; the surface: β-Si₃N₄(0001) with 6.0 NH₂ and 6.0 NH per nm²; the site: 1; the atom's end groups at first: F; the reacting element: Ge; the kind of bond: one to the solid; the earlier steps' gas: HF)", "what_changes": "the number of earlier steps on that atom", "about": "These values are gathered from the members' own records, and the series may have further members that aren't given here. A pair of members is compared in the methods that have both. The methods disagree on it if two put it in opposite orders, each by more than any stated margin, and it's otherwise too close to tell if one is within that margin. Signs are counted likewise. A percentage is null where the mean size is within the margin. Agreement between methods doesn't show that they're right.", "quantities": [{"quantity": "the barrier from the lowest earlier minimum on the surface to the saddle, in eV", "methods_and_checks": [{"for": ["0, (*N)₂(*NH)GeF, bond to *NH (a back bond)", "2, (*N)GeF₃, bond to *N (a back bond)"], "about": "Plane-wave PAW DFT on slabs in VASP 6.6.1, with no zero-point terms. A learned potential proposed the structures, r²SCAN+rVV10 converged them, and any other method is a single point on those. Where 17 saddles from the same search were set against experiments, mostly for small molecules on silicon and metals, r²SCAN+rVV10's energy from the gas was off by 0.38 eV on average (70% of their mean size), and too low in 16. Against seven measured activation energies of eliminations from silanes, halodisilanes and germanes in the gas, r²SCAN+rVV10 with zero-point terms was off by 0.18 eV on average (8%), and missed our mark on the changes between like reactions (0.28 eV off, or about 100% of their mean size). On those molecules ωB97M-V (7%) and CCSD(T) (5%) met our marks. The highest step of one atom's removal didn't predict the measured activation energies of eight whole etches of Si and SiO₂, and missed our mark. Three of those, all by halogens or their atoms, had a stage for which no path to a stable product was found, and the other five were off by 0.8 eV on average (about 80%). These checks, and any counts of repeated searches, are from calculations in our DFT code, another code. The quickest 26 of 28 steps that were searched afresh in both codes had the same sort of outcome, though in one a search found only a part of the path. Their r²SCAN+rVV10 barriers and other energies differed by a mean 0.018 eV (under 2%), and by at most 0.05 eV but for two reaction energies (0.13 and 0.28 eV), whose searches probably found different products. The other 2 weren't compared. RPBE has no dispersion term, so can put a state that dispersion binds, as it does a large adsorbed molecule, far too high. The methods' agreement is therefore also counted without it. A value “on a cluster” is a hybrid's on the slab, corrected to the named method on a cluster that is cut from it, and so isn't independent of that hybrid's."}, {"for": ["1, (*N)₂GeF₂, bond to *N (a back bond)"], "about": "Plane-wave PAW DFT on slabs in VASP 6.6.1, with no zero-point terms. A learned potential proposed the structures, r²SCAN+rVV10 converged them, and any other method is a single point on those. Where 17 saddles from the same search were set against experiments, mostly for small molecules on silicon and metals, r²SCAN+rVV10's energy from the gas was off by 0.38 eV on average (70% of their mean size), and too low in 16. Against seven measured activation energies of eliminations from silanes, halodisilanes and germanes in the gas, r²SCAN+rVV10 with zero-point terms was off by 0.18 eV on average (8%), and missed our mark on the changes between like reactions (0.28 eV off, or about 100% of their mean size). On those molecules ωB97M-V (7%) and CCSD(T) (5%) met our marks. The highest step of one atom's removal didn't predict the measured activation energies of eight whole etches of Si and SiO₂, and missed our mark. Three of those, all by halogens or their atoms, had a stage for which no path to a stable product was found, and the other five were off by 0.8 eV on average (about 80%). These checks, and any counts of repeated searches, are from calculations in our DFT code, another code. The quickest 26 of 28 steps that were searched afresh in both codes had the same sort of outcome, though in one a search found only a part of the path. Their r²SCAN+rVV10 barriers and other energies differed by a mean 0.018 eV (under 2%), and by at most 0.05 eV but for two reaction energies (0.13 and 0.28 eV), whose searches probably found different products. The other 2 weren't compared. RPBE has no dispersion term, so can put a state that dispersion binds, as it does a large adsorbed molecule, far too high. The methods' agreement is therefore also counted without it."}]}, {"quantity": "the largest rise on the whole way from the reactants to the products, any desorption included, in eV", "methods_and_checks": [{"for": ["0, (*N)₂(*NH)GeF, bond to *NH (a back bond)", "2, (*N)GeF₃, bond to *N (a back bond)"], "about": "Plane-wave PAW DFT on slabs in VASP 6.6.1, with no zero-point terms. A learned potential proposed the structures, r²SCAN+rVV10 converged them, and any other method is a single point on those. Where 17 saddles from the same search were set against experiments, mostly for small molecules on silicon and metals, r²SCAN+rVV10's energy from the gas was off by 0.38 eV on average (70% of their mean size), and too low in 16. Against seven measured activation energies of eliminations from silanes, halodisilanes and germanes in the gas, r²SCAN+rVV10 with zero-point terms was off by 0.18 eV on average (8%), and missed our mark on the changes between like reactions (0.28 eV off, or about 100% of their mean size). On those molecules ωB97M-V (7%) and CCSD(T) (5%) met our marks. The highest step of one atom's removal didn't predict the measured activation energies of eight whole etches of Si and SiO₂, and missed our mark. Three of those, all by halogens or their atoms, had a stage for which no path to a stable product was found, and the other five were off by 0.8 eV on average (about 80%). These checks, and any counts of repeated searches, are from calculations in our DFT code, another code. The quickest 26 of 28 steps that were searched afresh in both codes had the same sort of outcome, though in one a search found only a part of the path. Their r²SCAN+rVV10 barriers and other energies differed by a mean 0.018 eV (under 2%), and by at most 0.05 eV but for two reaction energies (0.13 and 0.28 eV), whose searches probably found different products. The other 2 weren't compared. RPBE has no dispersion term, so can put a state that dispersion binds, as it does a large adsorbed molecule, far too high. The methods' agreement is therefore also counted without it. A value “on a cluster” is a hybrid's on the slab, corrected to the named method on a cluster that is cut from it, and so isn't independent of that hybrid's."}, {"for": ["1, (*N)₂GeF₂, bond to *N (a back bond)"], "about": "Plane-wave PAW DFT on slabs in VASP 6.6.1, with no zero-point terms. A learned potential proposed the structures, r²SCAN+rVV10 converged them, and any other method is a single point on those. Where 17 saddles from the same search were set against experiments, mostly for small molecules on silicon and metals, r²SCAN+rVV10's energy from the gas was off by 0.38 eV on average (70% of their mean size), and too low in 16. Against seven measured activation energies of eliminations from silanes, halodisilanes and germanes in the gas, r²SCAN+rVV10 with zero-point terms was off by 0.18 eV on average (8%), and missed our mark on the changes between like reactions (0.28 eV off, or about 100% of their mean size). On those molecules ωB97M-V (7%) and CCSD(T) (5%) met our marks. The highest step of one atom's removal didn't predict the measured activation energies of eight whole etches of Si and SiO₂, and missed our mark. Three of those, all by halogens or their atoms, had a stage for which no path to a stable product was found, and the other five were off by 0.8 eV on average (about 80%). These checks, and any counts of repeated searches, are from calculations in our DFT code, another code. The quickest 26 of 28 steps that were searched afresh in both codes had the same sort of outcome, though in one a search found only a part of the path. Their r²SCAN+rVV10 barriers and other energies differed by a mean 0.018 eV (under 2%), and by at most 0.05 eV but for two reaction energies (0.13 and 0.28 eV), whose searches probably found different products. The other 2 weren't compared. RPBE has no dispersion term, so can put a state that dispersion binds, as it does a large adsorbed molecule, far too high. The methods' agreement is therefore also counted without it."}]}, {"quantity": "the saddle's energy from the gas, in eV", "methods_and_checks": [{"for": ["0, (*N)₂(*NH)GeF, bond to *NH (a back bond)", "2, (*N)GeF₃, bond to *N (a back bond)"], "about": "Plane-wave PAW DFT on slabs in VASP 6.6.1, with no zero-point terms. A learned potential proposed the structures, r²SCAN+rVV10 converged them, and any other method is a single point on those. Where 17 saddles from the same search were set against experiments, mostly for small molecules on silicon and metals, r²SCAN+rVV10's energy from the gas was off by 0.38 eV on average (70% of their mean size), and too low in 16. Against seven measured activation energies of eliminations from silanes, halodisilanes and germanes in the gas, r²SCAN+rVV10 with zero-point terms was off by 0.18 eV on average (8%), and missed our mark on the changes between like reactions (0.28 eV off, or about 100% of their mean size). On those molecules ωB97M-V (7%) and CCSD(T) (5%) met our marks. The highest step of one atom's removal didn't predict the measured activation energies of eight whole etches of Si and SiO₂, and missed our mark. Three of those, all by halogens or their atoms, had a stage for which no path to a stable product was found, and the other five were off by 0.8 eV on average (about 80%). These checks, and any counts of repeated searches, are from calculations in our DFT code, another code. The quickest 26 of 28 steps that were searched afresh in both codes had the same sort of outcome, though in one a search found only a part of the path. Their r²SCAN+rVV10 barriers and other energies differed by a mean 0.018 eV (under 2%), and by at most 0.05 eV but for two reaction energies (0.13 and 0.28 eV), whose searches probably found different products. The other 2 weren't compared. RPBE has no dispersion term, so can put a state that dispersion binds, as it does a large adsorbed molecule, far too high. The methods' agreement is therefore also counted without it. A value “on a cluster” is a hybrid's on the slab, corrected to the named method on a cluster that is cut from it, and so isn't independent of that hybrid's."}, {"for": ["1, (*N)₂GeF₂, bond to *N (a back bond)"], "about": "Plane-wave PAW DFT on slabs in VASP 6.6.1, with no zero-point terms. A learned potential proposed the structures, r²SCAN+rVV10 converged them, and any other method is a single point on those. Where 17 saddles from the same search were set against experiments, mostly for small molecules on silicon and metals, r²SCAN+rVV10's energy from the gas was off by 0.38 eV on average (70% of their mean size), and too low in 16. Against seven measured activation energies of eliminations from silanes, halodisilanes and germanes in the gas, r²SCAN+rVV10 with zero-point terms was off by 0.18 eV on average (8%), and missed our mark on the changes between like reactions (0.28 eV off, or about 100% of their mean size). On those molecules ωB97M-V (7%) and CCSD(T) (5%) met our marks. The highest step of one atom's removal didn't predict the measured activation energies of eight whole etches of Si and SiO₂, and missed our mark. Three of those, all by halogens or their atoms, had a stage for which no path to a stable product was found, and the other five were off by 0.8 eV on average (about 80%). These checks, and any counts of repeated searches, are from calculations in our DFT code, another code. The quickest 26 of 28 steps that were searched afresh in both codes had the same sort of outcome, though in one a search found only a part of the path. Their r²SCAN+rVV10 barriers and other energies differed by a mean 0.018 eV (under 2%), and by at most 0.05 eV but for two reaction energies (0.13 and 0.28 eV), whose searches probably found different products. The other 2 weren't compared. RPBE has no dispersion term, so can put a state that dispersion binds, as it does a large adsorbed molecule, far too high. The methods' agreement is therefore also counted without it."}], "agreement": {"margin": 0.03, "all methods but CCSD(T) on a cluster and RPBE and ωB97M-V on a cluster": {"on_each_pair's_order": {"agree": 1, "disagree": 0}}, "all methods": {"on_each_pair's_order": {"agree": 1, "disagree": 0}}, "HSE06-D3(BJ) against r²SCAN+rVV10": {"on_each_pair's_order": {"agree": 1, "disagree": 0}, "mean_difference": 0.095, "mean_absolute_difference_as_percent_of_the_mean_size": 14.3}, "rev-vdW-DF2 against r²SCAN+rVV10": {"on_each_pair's_order": {"agree": 1, "disagree": 0}, "mean_difference": 0.045, "mean_absolute_difference_as_percent_of_the_mean_size": 6.8}, "RPBE against r²SCAN+rVV10": {"on_each_pair's_order": {"agree": 1, "disagree": 0}, "mean_difference": 0.62, "mean_absolute_difference_as_percent_of_the_mean_size": 93.2}, "ωB97M-V on a cluster against r²SCAN+rVV10": {"on_each_pair's_order": {"agree": 1, "disagree": 0}, "mean_difference": 0.185, "mean_absolute_difference_as_percent_of_the_mean_size": 27.8}}}, {"quantity": "the adsorption energy, in eV"}, {"quantity": "the reaction energy, in eV", "methods_and_checks": [{"for": ["0, (*N)₂(*NH)GeF, bond to *NH (a back bond)", "2, (*N)GeF₃, bond to *N (a back bond)"], "about": "Plane-wave PAW DFT on slabs in VASP 6.6.1, with no zero-point terms. A learned potential proposed the structures, r²SCAN+rVV10 converged them, and any other method is a single point on those. Where 17 saddles from the same search were set against experiments, mostly for small molecules on silicon and metals, r²SCAN+rVV10's energy from the gas was off by 0.38 eV on average (70% of their mean size), and too low in 16. Against seven measured activation energies of eliminations from silanes, halodisilanes and germanes in the gas, r²SCAN+rVV10 with zero-point terms was off by 0.18 eV on average (8%), and missed our mark on the changes between like reactions (0.28 eV off, or about 100% of their mean size). On those molecules ωB97M-V (7%) and CCSD(T) (5%) met our marks. The highest step of one atom's removal didn't predict the measured activation energies of eight whole etches of Si and SiO₂, and missed our mark. Three of those, all by halogens or their atoms, had a stage for which no path to a stable product was found, and the other five were off by 0.8 eV on average (about 80%). These checks, and any counts of repeated searches, are from calculations in our DFT code, another code. The quickest 26 of 28 steps that were searched afresh in both codes had the same sort of outcome, though in one a search found only a part of the path. Their r²SCAN+rVV10 barriers and other energies differed by a mean 0.018 eV (under 2%), and by at most 0.05 eV but for two reaction energies (0.13 and 0.28 eV), whose searches probably found different products. The other 2 weren't compared. RPBE has no dispersion term, so can put a state that dispersion binds, as it does a large adsorbed molecule, far too high. The methods' agreement is therefore also counted without it. A value “on a cluster” is a hybrid's on the slab, corrected to the named method on a cluster that is cut from it, and so isn't independent of that hybrid's."}, {"for": ["1, (*N)₂GeF₂, bond to *N (a back bond)"], "about": "Plane-wave PAW DFT on slabs in VASP 6.6.1, with no zero-point terms. A learned potential proposed the structures, r²SCAN+rVV10 converged them, and any other method is a single point on those. Where 17 saddles from the same search were set against experiments, mostly for small molecules on silicon and metals, r²SCAN+rVV10's energy from the gas was off by 0.38 eV on average (70% of their mean size), and too low in 16. Against seven measured activation energies of eliminations from silanes, halodisilanes and germanes in the gas, r²SCAN+rVV10 with zero-point terms was off by 0.18 eV on average (8%), and missed our mark on the changes between like reactions (0.28 eV off, or about 100% of their mean size). On those molecules ωB97M-V (7%) and CCSD(T) (5%) met our marks. The highest step of one atom's removal didn't predict the measured activation energies of eight whole etches of Si and SiO₂, and missed our mark. Three of those, all by halogens or their atoms, had a stage for which no path to a stable product was found, and the other five were off by 0.8 eV on average (about 80%). These checks, and any counts of repeated searches, are from calculations in our DFT code, another code. The quickest 26 of 28 steps that were searched afresh in both codes had the same sort of outcome, though in one a search found only a part of the path. Their r²SCAN+rVV10 barriers and other energies differed by a mean 0.018 eV (under 2%), and by at most 0.05 eV but for two reaction energies (0.13 and 0.28 eV), whose searches probably found different products. The other 2 weren't compared. RPBE has no dispersion term, so can put a state that dispersion binds, as it does a large adsorbed molecule, far too high. The methods' agreement is therefore also counted without it."}], "agreement": {"margin": 0.03, "all methods but CCSD(T) on a cluster and RPBE and ωB97M-V on a cluster": {"on_each_pair's_order": {"agree": 1, "disagree": 0}}, "all methods": {"on_each_pair's_order": {"agree": 0, "disagree": 1}}, "HSE06-D3(BJ) against r²SCAN+rVV10": {"on_each_pair's_order": {"agree": 1, "disagree": 0}, "mean_difference": 0.005, "mean_absolute_difference_as_percent_of_the_mean_size": 23.9}, "rev-vdW-DF2 against r²SCAN+rVV10": {"on_each_pair's_order": {"agree": 1, "disagree": 0}, "mean_difference": -0.03, "mean_absolute_difference_as_percent_of_the_mean_size": 31.0}, "RPBE against r²SCAN+rVV10": {"on_each_pair's_order": {"agree": 0, "disagree": 1}, "mean_difference": -0.135, "mean_absolute_difference_as_percent_of_the_mean_size": 238.0}, "ωB97M-V on a cluster against r²SCAN+rVV10": {"on_each_pair's_order": {"agree": 1, "disagree": 0}, "mean_difference": 0.05, "mean_absolute_difference_as_percent_of_the_mean_size": 28.2}}}]}